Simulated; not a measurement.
{"formula": "BiInO3", "space_group": "Pna2_1", "property": "point defect", "of": {"defect": "interstitial Bi"}, "method": {"name": "r²SCAN supercell at one k-point, searched from several starting structures in PBEsol, corrected for its size, and set against HSE06's band edges", "program": "VASP 6.6.1, with our DFT code for the band edges and the permittivity, and pydefect 0.10.1 for the correction", "known_error": "This sort of defect wasn't checked systematically, but donors' levels deeper than 0.1 eV were 0.4 eV from measured ones on average, and anion vacancies' 0.6 eV; formation energies were 0.5 eV off for Schottky and Frenkel pairs, nearly all in halides, and a like calculation of neutral oxygen vacancies was 0.8 eV off."}, "notes": ["Charges from +5 to −3 were calculated, in a supercell of 80 atoms whose images lie 11.2 Å apart. There, at one mean-value k-point, away from Γ, VASP relaxed 30 defect structures with PBEsol, and then, with r²SCAN, the best at each charge that the defect held. A relaxation stops, often at its first step in the second functional, once it is predicted to gain under 4 meV more in the first or 8 meV in the second, and that gain is counted. One that runs out of steps may have up to 50 meV left. The size correction (after Kumagai and Oba) uses a static permittivity of 18 to 79 by axis.", "The band edges are HSE06's, by our DFT code, 4.2 eV apart. Aligned by the mean electrostatic potential, HSE06's valence-band top lies 0.54 eV below r²SCAN's, and its conduction-band bottom 0.18 eV above r²SCAN's, whose gap is 3.45 eV with the supercell's settings. These values leave out spin–orbit coupling, which narrows the ground state's gap by 0.41 eV. Unless it is said below, a deep level stays put while those edges move, so its depth changes by that edge's shift.", "Each charge's spin was chosen in PBEsol, at a k-point that splits degenerate levels, so a higher one may be the true one. Only its likeliest places were calculated, so a lower one may have been missed. Only the nearest neighbours are listed, so longer bonds may be left out.", "The remaining notes are on the crystal's structure and ground state.", "With spin–orbit coupling a gap in r²SCAN is usually too narrow, so it needn't be nearer the real one than the gap without."], "caution": "Some of these results are doubtful; see the notes after them.", "values": {"stable_charges": null, "transition_levels": null, "formation_energy_with_fermi_level_at_valence_band_top_eV": null, "formation_energy_with_fermi_level_in_mid_gap_eV": null}, "structure": {"cell": {"a": 5.965, "b": 5.624, "c": 8.436}, "sites": [["Bi", "4a", 0.062, 0.0049, 0], ["In", "4a", 0.0023, 0.5023, 0.2208], ["O", "4a", 0.0457, 0.611, 0.4619], ["O", "4a", 0.1671, 0.163, 0.2254], ["O", "4a", 0.2045, 0.197, 0.6427]], "relaxed_in": "r²SCAN", "starting_structure": "a calculated one from the Materials Project"}, "ground_state": {"method": "r²SCAN", "program": "our DFT code", "energy_above_hull_meV_per_atom": 29, "magnetic_order": "none"}, "notes_on_the_results": {"notes": ["The defect's levels aren't settled, since at a charge of −2 and −3 the whole cell rearranged. Started from the same rearrangement, the perfect supercell gains nothing that matters in PBEsol, so the rearrangement is the defect's own, and reaches too far for this cell.", "The study goes on without counting those runs of the defect, so none of the numbers below is settled. As the Fermi level rises through the gap, the defect's charge goes from +5 to +4, then +3, then +1, then −1, then −3. (+5/+4) lies 0.73 eV above the valence-band top and 3.44 eV below the conduction-band bottom. (+4/+3) lies 0.78 eV above the valence-band top and 3.40 eV below the conduction-band bottom. (+3/+1) lies 2.42 eV above the valence-band top and 1.75 eV below the conduction-band bottom. It takes more than one electron at once (negative U), and there the charge +2 lies 0.17 eV higher. (+1/−1) lies 2.71 eV above the valence-band top and 1.47 eV below the conduction-band bottom. It takes more than one electron at once (negative U), and there the charge 0 lies 0.17 eV higher. (−1/−3) lies 2.85 eV above the valence-band top and 1.33 eV below the conduction-band bottom. It takes more than one electron at once (negative U), and there the charge −2 lies 0.71 eV higher.", "At a charge of +3, it has 5 O at 2.17 to 2.57 Å, and one Bi atom has moved 1.3 Å away from it. At a charge of +4, with one unpaired electron and 55% of the atoms' spin on four O and one Bi, it has 5 O at 2.13 to 2.47 Å, and one Bi atom has moved 1.4 Å away from it. At a charge of +1, it has 4 O at 2.24 to 2.49 Å, and one O atom has moved 1.1 Å away from it. At a charge of +5, it has 5 O at 2.22 to 2.54 Å, and one Bi atom has moved 1.2 Å away from it. At a charge of −1, it has 2 O at 2.25 to 2.31 Å and 1 In at 2.60 Å, and one In atom has moved 0.9 Å away from it.", "Formation energy, not settled: 5.30 eV with the Fermi level in mid-gap (−2.47 eV at the valence-band top and 2.46 eV at the conduction-band bottom), under the conditions of growth that favour the defect most, with a chemical potential, counted from the element at 0 K, of 0.00 eV for Bi, in equilibrium with elemental Bi. Under the conditions that favour it least, it costs 1.56 eV more. Where the energy is below zero, the defect would form until it had moved the Fermi level. These energies put the crystal 29 meV per atom above its competing phases of other formulas, which is within the functional's error, so it is taken as level with them, which narrows the chemical potentials' range or fixes them.", "At a charge of +1 the defect can capture a hole from the valence-band top, which frees 2.26 eV. Its luminescence isn't settled, since its levels aren't, so these numbers are only for information. The atoms then rearrange, by 79.5 amu^½ Å in mass-weighted distance, and give 1.08 eV to phonons, so the emission peaks at 1.18 eV. Of that relaxation, 0.42 eV is the correction for the cell's size, mostly for the ions' polarisation beyond it. The motion and its forces are only those within the cell. An atom moves by 1.5 Å or more, so that distance is too long if a like site lies nearer. By the forces that set off that motion, the phonons' mean energy is 33 meV, and so the Huang–Rhys factor is 33. That makes the band 0.44 eV wide at half its height in the cold, and 0.59 eV at 300 K. The two states' parabolas cross 0.32 eV up, which is the classical barrier to capture without light. Any error in HSE06's gap passes into these energies. This capture is at the level (+2/+1), 2.26 eV above the valence-band top and 1.92 eV below the conduction-band bottom. That isn't among the levels above, since the state at a charge of +2 misses being stable by 0.17 eV where it comes nearest. In that state, with one unpaired electron and 49% of the atoms' spin on two Bi, it has 4 O at 2.22 to 2.41 Å, and one Bi atom has moved 1.2 Å away from it.", "At a charge of −2 and −3 at least one starting structure didn't settle, or rearranged the whole cell, and is left out. At a charge of +5 the correction for the cell's size is 1.8 eV. It takes the charge as a point, and hasn't been tested here at so high a charge, so what rests on that state is less sure than usual.", "These further numbers aren't settled. States at a charge of −2 and −3 aren't counted, since the whole cell rearranged. If they are counted, then by r²SCAN's own states, at +5, +4, +3, +2, +1, 0, −1, −2 and −3, (+1/−3) lies 1.59 eV below the conduction-band bottom, and the uncounted state at a charge of −2 misses being stable by 0.93 eV.", "The remaining notes are on the crystal's structure and ground state.", "Without spin–orbit coupling, a wide gap in r²SCAN of an oxide of Bi is typically within about 10% of the measured edge of absorption."]}, "run_times": {"this_property": ["Our DFT code, r²SCAN single point (20 atoms, 36 k-points): 16 s on 4 vCPUs (AMD EPYC).", "Our DFT code, HSE06 single point with band energies (20 atoms, 24 k-points, bands at 7 k-points): 2.0 min on 16 vCPUs (AMD EPYC).", "Our DFT code, r²SCAN single point with band energies (20 atoms, 64 k-points, bands at 4 k-points): 19 s on 4 vCPUs (AMD EPYC).", "Our DFT code, r²SCAN DFPT Γ-point phonons, permittivity and Born charges with their ground state (20 atoms, 36 k-points, further k-points of its own for the field's response): 62 s on 16 vCPUs (AMD EPYC).", "pydefect, finite-size charge corrections, 41 runs: 2 to 3 s each on 4 vCPUs, summing to 1.7 min.", "Its runs, timed or not, include those on the perfect crystal, and any on an element, but not those behind its hull of competing phases."]}}